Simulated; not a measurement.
{"formula": "CoSe", "space_group": "P6_3/mmc", "property": "magnetic ground state among collinear orders", "method": {"name": "r²SCAN", "program": "dft", "known_error": "On metals of V to Ni other than oxides and halides in our tests, it told rightly whether a magnet has a net moment or is an antiferromagnet in 82 of 96, made strong magnets' net moments 14% too large on average, and gave moments to 13 of 22 that have no magnetic order. Its competing phases and elements may have used one too. Put on one zero, their energies agreed within 0.13 meV per atom in nine of ten, but about one magnetic run in fifty ended in another state."}, "notes": ["The moments are spins alone, and a site's is that within a sphere whose radius is about 0.4 of its atom's shortest bond.", "The polarisation is averaged over about 0.1 eV.", "Moments that are too large can reverse the polarisation's sign, as they do in iron.", "A real form can lie above another if it is made at high pressure or temperature. DFT can also misrank two forms, as r²SCAN puts rutile above anatase, and hcp Co above bcc.", "In our tests r²SCAN made most magnetic metals' net moments too large, a few by over half. A weak moment can be several times too large, and even a large one may not be real.", "Without a U, r²SCAN can turn an insulating sulfide or selenide with moments into a metal, as r²SCAN did GaV₄S₈ in our tests, though most such metals had no gap in HSE06 either."], "caution": "Some of these results are doubtful; see the notes after them.", "structure": {"cell": {"a": 3.737, "c": 5.175}, "sites": [["Co", "2a", 0, 0, 0], ["Se", "2c", "1/3", "2/3", 0.25]], "relaxed_in": "r²SCAN", "starting_structure": "a calculated one from the Materials Project"}, "values": {"magnetic_order": "ferromagnetic", "kind_of_order_is_decided_in_this_method": true, "net_moment_μB_per_formula_unit": 1.41, "magnetisation_T": 0.53, "site_moments_μB": {"Co": 1.53, "Se": -0.1}, "spin_polarisation_at_fermi_level_percent": 6, "list_of_orders": [{"order": "parallel spins", "energy_meV_per_magnetic_atom": 0}, {"order": "spins opposed in all of the Co–Co pairs at 2.58 Å, 2/3 at 3.74 Å and 1/3 at 6.48 Å", "energy_meV_per_magnetic_atom": 13.2}, {"order": "spins opposed in all of the Co–Co pairs at 2.58 Å, 2/3 at 3.74 Å and 2/3 at 6.48 Å", "energy_meV_per_magnetic_atom": 23}, {"order": "spins opposed in half of the Co–Co pairs at 2.58 Å, 2/3 at 3.74 Å and 2/3 at 6.48 Å", "energy_meV_per_magnetic_atom": 33}]}, "ground_state": {"method": "r²SCAN", "program": "dft", "energy_above_hull_meV_per_atom": 85}, "notes_on_the_results": {"notes": ["By their coarse meshes of k-points, the list's energies can be several meV off.", "The crystal lies 85 meV per atom above another structure of this formula, one built by analogy with a form of MnSe, in space group F-43m.", "This is the lowest state found from 16 collinear starts. The list's distances and energies, per Co, are from rougher runs with fewer k-points, on the structure relaxed from parallel spins. With the two compared states relaxed and with the full k-points, the best other state of short period lies 12.3 meV per Co higher. An order that turns over less often, as with two layers up and two down, lies closer to parallel spins, at +7.3 meV per Co with the full k-points, but isn't counted as the best other state. The list leaves out further states, from +37 up.", "By our own fit to the orders' energies, the couplings compete. So a non-collinear order, which this search leaves out, may be lower."]}}